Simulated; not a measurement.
{"step": "AlH(CH3)2* → Al(CH3)2* + H*", "covered_by": "Me-amd*, 5 in the cell, or 2.5 a nm²", "abbreviations": {"Me-amd": "N,N'-dimethylacetamidinate, C4H9N2"}, "face": "Al₃Sc(111)", "about": "Part of a network of reactions for the thermal atomic layer deposition of Al3Sc on itself. The slab was cut from the crystal at rev-vdW-DF2's lattice (a = 4.094 Å), and is 7.3 Å thick, with its lowest 50% of atoms held and Al and Sc outermost. In rev-vdW-DF2 it had the lowest surface energy of 9 endings of 5 low-index faces that aren't polar, each in its smallest cell, at chemical potentials midway between those of the film's equilibria with its two neighbouring solids. In rev-vdW-DF2's tests of this slab with Cl, CO and an adatom, a finer k-mesh than the energies' moved an energy of adsorption by up to 0.03 eV (2.3%), a wider cell (where the site was the same) by 0.04 eV (2.8%), and more held layers by 0.11 eV (7.6%), where the percentages are of those energies' mean size.", "method": "Plane-wave PAW DFT in our DFT code. rev-vdW-DF2 made the structures and vibrations, from starts that learned potentials proposed, and r²SCAN+rVV10, optB88-vdW and RPBE are single points on those structures. optB88-vdW is close kin to rev-vdW-DF2, so their agreement shows little. RPBE has no dispersion, so it binds large fragments too weakly, to the slab and to each other. A star marks what is adsorbed. Energies are electronic, with no zero-point energy unless they say so. PET-MAD ran with D3 dispersion. The slab is Al84Sc28, with its lowest 56 atoms held, in a cell of 2.03 nm² by 25 Å, with a dipole correction. Its k-mesh is 2×2 shifted for structures and 2×2 shifted for energies, which are extrapolated from a Gaussian smearing of 0.2 eV. Each energy had a search for lower electronic states. rev-vdW-DF2's also tested for a magnet, and the other methods have spin only where it found one. In a bond or a structure the slab's atoms are marked (s) and the layer's (l), and z is from the slab's highest atom under the layer alone. Atoms count as bonded within 1.22 times the sum of their covalent radii plus 0.1 Å, and hollows of different stacking aren't told apart. Wavenumbers are with the slab held still, so by the reduced mass the stretch of a bond to one of its atoms is too low, by up to about half where that atom is much the lighter. The layer is held still too, so the stretch of a heavy atom's bond to one of its light atoms can be several times too low. The layer's copies are spectators, and whatever the equation names is added to them. Every structure has that same count, which stay whole on the slab but are arranged anew, and its energy is taken against the layer alone, as its own search arranged it, which needn't be the lowest way. What is added can squeeze the spectators into the rest of a small cell, which can cost more than on a wide face at this coverage. Only a metal atom that is added, bare or in a complex, may bond to spectators, and not if one of its ligands is their like. Any other bond to one counts as another species, and so as another step. Whether such a layer would form, or last at a process's temperature, isn't tested here. Each reactant and product is at its lowest found, in a cell of its own with the whole layer. But AlH(CH3)2* was sought by landing the free molecule, so a lower form may lie behind a barrier. A path may pass through such a form, and the values still count from the given one.", "the_layer_alone_in_rev-vdW-DF2": {"copies_by_their_bonds": {"N to 1 Al; N to 1 Sc": 2, "C to 1 Al and 1 Sc; N to 1 Al and 1 Sc (×2)": 2, "C to 1 Sc; N to 1 Al and 1 Sc (×2)": 1}}, "search": "The learned potential PET-MAD began 18 scans and 40 guesses with the bonds half made, tried tops in 64 further arrangements of the spectators, and refined the lowest. DFT tried 2 of its lowest paths, and a lower one may exist. Moves between sites, of the spectators too, are taken to be faster than the step.", "known_errors": ["Against 15 barriers of small molecules on Ru, Rh, Ir and NiAl, derived from measurements (three are those of functionals that match molecular beams, one of them RPBE), the mean absolute error was 0.41 eV (46% of the mean size) in rev-vdW-DF2, 0.50 (55%) in r²SCAN+rVV10, 0.35 (39%) in optB88-vdW and 0.16 (18%) in RPBE. On average rev-vdW-DF2 put the 7 from the gas 0.56 eV (77%) too low, the 5 splittings on the surface 0.29 eV (31%) too low and the 3 recombinations 0.28 eV (22%) too high. In rev-vdW-DF2, 29 differences between them of over 0.2 eV (0.87 on average) were 58% off, and 86% had the right sign. So rev-vdW-DF2 missed our pass mark (0.2 eV and 25%, with differences under 50% off and 85% right in sign). RPBE met it. Trends between faces are barely tested. No measured case had a halogen, a precursor or a large ligand, or was on Mo or a silicide.", "In all 26 whole reactions that were checked against tabulated enthalpies (of metal halides, carbonyls and RuO₄), all four methods put the way from the gaseous precursor to the film too far uphill, by a mean 1.6 to 1.9 eV a molecule (47% to 57% of the mean size). Their spread doesn't show this error, and how it's shared among the steps is unknown.", "That check is of clean faces. Among spectators only two values were checked, water's binding among O on Ru and CO's barrier to burning among O on Rh (with 0.44 of a layer, against the measured 0.5), and the mean absolute error was 0.18 eV (20% of the mean size) in rev-vdW-DF2, 0.33 (37%) in r²SCAN+rVV10, 0.18 (21%) in optB88-vdW and 0.27 (30%) in RPBE. These are too few for a pass.", "A lower arrangement may exist. A fragment that is no step's reactant has seldom had such a start.", "Of 161 random states and tops on covered faces, a search twice as long from another seed found one lower by over 0.1 eV for 29 (18%), by 1.12 eV at most, and only a higher one for 25. It found one for 1 of the 2 that had none.", "In 14 random cases with no spin in the narrower cells, VASP's r²SCAN+rVV10 gave the saddles' heights over their two ends within 0.008 eV of this program's on average (1.0% of their mean size), and 0.04 eV at worst."], "outcome": "The top is a saddle that was converged on DFT's forces, with a negative curvature along its mode. DFT relaxations from its two sides gave the structures before and after it. Those could stop at 0.05 eV/Å, so either may be a shelf and no true minimum.", "top_above_the_reactants_eV": {"covered": {"rev-vdW-DF2": 0.06, "r²SCAN+rVV10": 0.03, "optB88-vdW": 0.08, "RPBE": 0.06, "range": "0.05 eV, of values near zero (0.05 eV without RPBE)"}, "clean": {"rev-vdW-DF2": 0.0, "r²SCAN+rVV10": 0.0, "optB88-vdW": 0.01, "RPBE": 0.0}}, "top_above_the_free_molecule_eV": {"covered": {"rev-vdW-DF2": -1.57, "r²SCAN+rVV10": -1.87, "optB88-vdW": -1.61, "RPBE": 0.57, "range": "2.44 eV, 174% of their mean size (0.30 eV without RPBE)", "signs": "differ, but only by RPBE's"}, "clean": {"rev-vdW-DF2": -1.62, "r²SCAN+rVV10": -1.81, "optB88-vdW": -1.59, "RPBE": -0.89}}, "top_above_the_products_eV": {"covered": {"rev-vdW-DF2": 0.32, "r²SCAN+rVV10": 0.34, "optB88-vdW": 0.31, "RPBE": 0.33, "range": "0.03 eV, 9% of their mean size (0.03 eV without RPBE)"}, "clean": {"rev-vdW-DF2": 0.3, "r²SCAN+rVV10": 0.33, "optB88-vdW": 0.31, "RPBE": 0.31}}, "reaction_energy_eV": {"covered": {"rev-vdW-DF2": -0.26, "r²SCAN+rVV10": -0.3, "optB88-vdW": -0.23, "RPBE": -0.26, "range": "0.07 eV, 27% of their mean size (0.07 eV without RPBE)", "signs": "agree"}, "clean": {"rev-vdW-DF2": -0.3, "r²SCAN+rVV10": -0.33, "optB88-vdW": -0.31, "RPBE": -0.32}}, "rise_of_the_top_from_the_clean_face_eV": {"rev-vdW-DF2": 0.05, "r²SCAN+rVV10": -0.06, "optB88-vdW": -0.02, "RPBE": 1.46, "range": "1.52 eV, 382% of their mean size (0.11 eV without RPBE)", "signs": "differ"}, "entrance": "PET-MAD pressed the molecule through the layer onto the slab and lifted it off in several ways, and DFT relaxed only the highest point of the lowest one or two, with the height of its centre held and springs that keep its bonds from stretching far, which can raise it. A point whose layer then moved by over 0.8 Å is passed over, so the easiest way in may be lower. It lay 5.5 Å from the slab, and at -0.20 eV against the free molecule in rev-vdW-DF2. So no clear barrier over the gas was seen, but the potential may hide one further in. The layer moved by up to 0.5 Å in that relaxation, so a point further in may lie higher.", "rates": {"about": "By transition-state theory, at kT/h over the highest in free energy of the top and the two sides, with no tunnelling, diffusion or count of equivalent paths. Where two fragments meet, a constant is per site, and is to be multiplied by both coverages. The adsorbate's atoms vibrate harmonically on a rigid slab, with imaginary modes and those under 50 cm⁻¹ raised to that, which understates the entropy of what is loosely bound. They leave out the layer's own vibrations and the entropy of its arrangements.", "°C": [200, 300, 400], "forward": {"rev-vdW-DF2_zero_point_change_to_the_top_eV": -0.05, "rev-vdW-DF2_prefactor_over_the_top_at_300_°C_per_s": "5.3e+12", "log10_rate_constant_per_s": {"rev-vdW-DF2": [12.6, 12.7, 12.7], "r²SCAN+rVV10": [12.9, 12.9, 12.9], "optB88-vdW": [12.4, 12.5, 12.6], "RPBE": [12.5, 12.6, 12.7], "range": [0.5, 0.4, 0.3], "range_without_RPBE": [0.5, 0.4, 0.3]}}, "backward": {"rev-vdW-DF2_zero_point_change_to_the_top_eV": -0.02, "rev-vdW-DF2_prefactor_over_the_top_at_300_°C_per_s": "4.7e+12", "log10_rate_constant_per_s": {"rev-vdW-DF2": [9.5, 10.1, 10.5], "r²SCAN+rVV10": [9.3, 9.9, 10.3], "optB88-vdW": [9.5, 10.1, 10.5], "RPBE": [9.4, 10.0, 10.4], "range": [0.2, 0.2, 0.2], "range_without_RPBE": [0.2, 0.2, 0.2]}}, "from_the_gas": {"about": "Of an ideal gas that is trapped at every collision, and then either leaves or takes this step, on 15 sites a nm². It assumes a free way to where the path begins, which may be a ready hole in the layer, so the real chance may be orders of magnitude lower.", "collisions_per_site_and_s_at_10_Pa": [11000.0, 9600.0, 8900.0], "log10_chance_per_collision_if_the_way_in_is_free": {"rev-vdW-DF2": [0.0, 0.0, 0.0], "r²SCAN+rVV10": [0.0, 0.0, 0.0], "optB88-vdW": [0.0, 0.0, 0.0], "RPBE": [-11.6, -10.4, -9.5], "range": [11.6, 10.4, 9.5], "range_without_RPBE": [0.0, 0.0, 0.0]}}}, "in_rev-vdW-DF2": {"apart": {"AlH(CH3)2*": "Al to 2 Al and 1 Sc; C to 1 Sc; H to 1 Al", "Al(CH3)2*": "Al to 2 Al and 1 Sc; C to 1 Sc", "H*": "H to 1 Al and 1 Sc"}, "along_the_path": {"before": {"eV_against_the_top_on_the_structures_mesh": -0.06, "parting_Al1–H10_Å": 1.77, "bonded": "Al to 2 Al and 1 Sc; C to 1 Sc; H to 1 Al"}, "top": {"eV_against_the_top_on_the_structures_mesh": 0.0, "parting_Al1–H10_Å": 2.11, "bonded": "Al to 2 Al and 1 Sc; C to 1 Sc; H to 1 Al"}, "after": {"eV_against_the_top_on_the_structures_mesh": -0.22, "parting_Al1–H10_Å": 2.94, "bonded": "Al to 2 Al and 1 Sc; C to 1 Sc; H to 2 Al and 1 Sc"}}, "at_the_top": {"bonds_to_the_slab_Å": {"Al1–Al(s)": [2.71, 2.71], "Al1–Sc(s)": [2.9], "C6–Sc(s)": [2.81], "H10–Al(s)": [1.74]}, "own_bonds_Å": {"Al1–C2": 1.98, "Al1–C6": 2.02}, "bader_charge_e": -0.89, "bader_charges_e": {"Al1": 1.44, "C2": -0.68, "C6": -0.73}, "work_function_eV": {"the_layer_alone": 2.73, "with_it": 3.2}, "wavenumbers_cm-1": "398i 97 101 111 137 141 172 186 226 251 523 534 576 591 620 638 699 1152 1202 1341 1344 1393 1399 1402 2828 2919 2921 2968 2983 3034", "to_the_nearest_spectators_Å": ["H5–H(l) 2.08", "H5–H(l) 2.38", "H9–H(l) 2.67"], "structure_Å": "Al1 0.00 0.00 1.82; C2 -1.04 0.49 3.44; H3 -0.60 1.37 3.94; H4 -1.01 -0.35 4.16; H5 -2.09 0.71 3.22; C6 1.81 -0.63 2.45; H7 2.13 0.11 3.20; H8 1.63 -1.59 2.98; H9 2.71 -0.81 1.82; H10 -1.56 -1.23 1.13; Sc(s) 1.90 -0.32 -0.34; Al(s) -0.27 1.61 -0.34; Al(s) -0.73 -1.40 -0.39; H(l) -3.42 2.29 2.99; H(l) -4.19 0.35 2.18; H(l) 4.36 -2.47 3.13"}}, "notes": ["Some of the clean face's values are from a cell of another width.", "In RPBE the reactant lies above the free molecule at this structure, so barriers and rates from that state mean little there."], "doubts": ["Some of these results are doubtful; see the notes after them."], "notes_on_the_results": {"doubts": ["In rev-vdW-DF2 1 of 6 starts of AlH(CH3)2* on the clean face didn't stay as they were. The lowest of those became Al(CH3)2* + H*, 0.02 eV below the given state, which may be short-lived."]}, "run_times": ["a search for a fragment's layers with the learned potential PET-MAD (247 atoms): 7,625 s on 16 vCPUs (AMD EPYC).", "anneals by molecular dynamics, and relaxations with a learned potential, and not DFT (187 atoms): 129 s on one shared H100.", "relaxations with a learned potential, and not DFT (187 atoms): 2 s on one shared H100.", "rev-vdW-DF2 relaxation of a slab in our DFT code, 4 runs (187 atoms): 319 to 645 s each on 16 vCPUs (AMD EPYC).", "rev-vdW-DF2 single point on a slab in our DFT code, with a search for lower electronic states, 4 runs (187 to 197 atoms): 49 to 371 s each on 16 vCPUs (AMD EPYC, Intel Xeon).", "a search for a fragment's poses with the learned potential PET-MAD (122 atoms): 1,360 s on 16 vCPUs (AMD EPYC).", "a search for a step's saddles with the learned potential PET-MAD, 2 runs (122 to 197 atoms): 1,742 to 2,101 s each on 16 vCPUs (AMD EPYC).", "a search for a fragment's poses among spectators with the learned potential PET-MAD (197 atoms): 2,367 s on 16 vCPUs (AMD EPYC).", "rev-vdW-DF2 search for a saddle and its ends in our DFT code, with the learned potential PET-MAD choosing the steps (197 atoms): 930 s on 16 vCPUs (AMD EPYC).", "r²SCAN+rVV10 single point on a slab in our DFT code, with a search for lower electronic states, 2 runs (187 to 197 atoms): 136 to 265 s each on 16 vCPUs (AMD EPYC, Intel Xeon).", "optB88-vdW single point on a slab in our DFT code, with a search for lower electronic states, 2 runs (187 to 197 atoms): 76 to 100 s each on 16 vCPUs (AMD EPYC, Intel Xeon).", "RPBE single point on a slab in our DFT code, with a search for lower electronic states, 2 runs (187 to 197 atoms): 47 to 99 s each on 16 vCPUs (Intel Xeon).", "rev-vdW-DF2 force constants of an adsorbate by finite differences in our DFT code, 2 runs (197 atoms): 1,274 to 1,876 s each on 16 vCPUs (AMD EPYC, Intel Xeon)."]}